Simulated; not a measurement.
{"formula": "CaSiO3", "space_group": "P-1", "property": "point defect", "of": {"defect": "Er on Ca's site", "site": ["Ca", "2i", 0.2378, 0.2553, 0.0006]}, "method": {"name": "HSE06 supercell at one k-point, with the atoms relaxed from where r²SCAN left them after a search in PBEsol, and corrected for its size, with r²SCAN's changes of energy in a larger supercell of 180 atoms, with the 4f electrons of Er held in the core, as many as Er³⁺ has", "program": "VASP 6.6.1, with our DFT code for the band gap and the permittivities, and pydefect 0.10.1 for the correction", "known_error": "This sort of defect wasn't checked systematically, but donors' levels deeper than 0.1 eV were 0.3 eV from measured ones on average, and anion vacancies' 0.5 eV; any level at which the 4f shell of Er gains or loses an electron is missing, and so is any charge that needs one; those tests had no larger supercell and no relaxation in the hybrid."}, "notes": ["An element's sites are numbered in the order in which the structure lists them.", "The remaining notes are on the crystal's structure and ground state.", "A real form can lie above another if it is made at high pressure or temperature. DFT can also misrank two forms, as r²SCAN puts rutile above anatase, and hcp Co above bcc.", "The gap in r²SCAN is typically 20 to 30% too narrow, by our tests."], "caution": "Some of these results are doubtful; see the notes after them.", "values": {"stable_charges": null, "transition_levels": null}, "structure": {"cell": {"a": 6.654, "b": 6.696, "c": 9.274, "alpha": 69.76, "beta": 83.46, "gamma": 75.98}, "sites": [["Ca", "2i", 0.074, 0.4217, 0.3353], ["Ca", "2i", 0.2378, 0.2553, 0.0006], ["Ca", "2i", 0.4098, 0.768, 0.3525], ["Si", "2i", 0.0432, 0.0218, 0.6986], ["Si", "2i", 0.2704, 0.7737, 0.9844], ["Si", "2i", 0.3929, 0.6609, 0.7063], ["O", "2i", 0.0428, 0.7306, 0.4037], ["O", "2i", 0.1282, 0.6002, 0.0602], ["O", "2i", 0.1367, 0.0044, 0.8627], ["O", "2i", 0.1394, 0.1107, 0.2641], ["O", "2i", 0.2454, 0.9011, 0.6133], ["O", "2i", 0.2677, 0.471, 0.7432], ["O", "2i", 0.3858, 0.8434, 0.0947], ["O", "2i", 0.4124, 0.3836, 0.4058], ["O", "2i", 0.4537, 0.6899, 0.8648]], "relaxed_in": "r²SCAN", "starting_structure": "a measured one from the Crystallography Open Database"}, "ground_state": {"method": "r²SCAN", "program": "our DFT code", "energy_above_hull_meV_per_atom": 14, "magnetic_order": "none"}, "notes_on_the_results": {"notes": ["Charges from +1 to −1 were calculated, in a supercell of 90 atoms whose images lie 10.5 Å apart. There, at one mean-value k-point, away from Γ, VASP relaxed 56 defect structures with PBEsol, and then, with r²SCAN, the best at each charge that the defect held. A relaxation stops, often at its first step in the second functional, once it is predicted to gain under 4 meV more in the first or 8 meV in the second, and that gain is counted. One that runs out of steps may have up to 50 meV left. The size correction (after Kumagai and Oba) uses a static permittivity of 7.9 to 9.8 by axis. Each of three sites of Ca had its own search through the charges. The numbers here are for the site Ca2, on which the defect costs least in r²SCAN, to within 0.05 eV, at a charge of −1.", "VASP then relaxed the perfect cell and four of the defect's structures in HSE06, on the same lattice. The perfect cell's atoms moved by up to 0.02 Å, which gained 0.03 eV, and the defect's structures were given the same moves beforehand. The valence-band top is the perfect cell's highest level, moved by r²SCAN's step from its k-point to the true top. The gap of 6.60 eV is HSE06's by our DFT code on r²SCAN's structure, plus the 0.01 eV by which relaxing widened it at the cell's k-point.", "With r²SCAN, VASP also relaxed the states that are stable or nearly so in a larger supercell, of 180 atoms whose images lie 13.3 Å apart, and corrected them likewise. That changed their energies by 0.00 eV at +1, +0.02 eV at 0 and −0.06 eV at −1. HSE06 wasn't run in that cell, and its energies at those charges are given the same changes.", "Its levels in HSE06 aren't settled, since not every run finished soundly.", "Counting from the valence-band top, the study from r²SCAN's energies, in HSE06's gap of 6.59 eV on r²SCAN's structure, has (+1/−1) at 5.96 eV.", "These further numbers aren't settled. HSE06 has only a state at a charge of +1, and so no level.", "The remaining notes are on the crystal's structure and ground state.", "The crystal lies 14 meV per atom above another structure of this formula, a measured one (COD 9005777) in space group P-1 too but with its atoms arranged differently."]}, "run_times": {"this_property": ["Our DFT code, r²SCAN single point (30 atoms, 32 k-points): 10 s on 16 vCPUs (AMD EPYC).", "Our DFT code, HSE06 single point with band energies (30 atoms, 18 k-points, bands at 6 k-points): 2.8 min on 16 vCPUs (AMD EPYC).", "Our DFT code, r²SCAN single point with band energies (30 atoms, 60 k-points, bands at 4 k-points): 13 s on 16 vCPUs (AMD EPYC).", "Our DFT code, r²SCAN DFPT Γ-point phonons, permittivity and Born charges with their ground state (30 atoms, 32 k-points, further k-points of its own for the field's response): 1.9 min on 16 vCPUs (AMD EPYC).", "pydefect, finite-size charge corrections, 73 runs: 2 to 6 s each on 4 vCPUs, summing to 3.6 min.", "Its runs, timed or not, include those on the perfect crystal, and the semilocal search for the defect's structures."]}}